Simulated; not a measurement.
{"formula": "Ag8Au2Sn", "space_group": "C2/m", "property": "orbital make-up of the electronic states", "method": {"name": "r²SCAN, with Löwdin's projections of the states", "program": "our DFT code", "known_error": "In our tests on 61 crystals, our DFT code and VASP agreed within 0.05 eV on a centre and 1 point on a share nine times in ten, but another choice of orbitals often changes a share by 10 to 60% of itself, and typically moves a centre by 0.1 eV, or by 0.3 for an early metal's d and 0.7 for a metal's p."}, "notes": ["Our DFT code projects the states on free atoms' orbitals, made orthogonal by Löwdin's method, and our own script averages over energy, so counts and shares are approximate.", "A shell's centre is the mean energy of the middle 80% of its filled states, over all its element's atoms, and its marks are the means around their 10% and 90% points. Its count includes its share of the bonds, so a formally empty shell has one too.", "Energies are from the Fermi level, and states are counted down to −12 eV, or −17 for Sn 5s and Sn 5p. A shell may have gaps between its marks, so its centre is a mean and needn't be a level. Weight in a distant band can pull a mark far out, and the centre too.", "Densities of states are of both spins, and are converged to about 5%, except beside narrow peaks and in dips. Those at the Fermi level are averaged over about 0.1 eV, so beside a steep edge they take in its tail.", "These states are calculated without spin–orbit coupling, which would split Au 5d and Sn 5p."], "caution": "Some of these results are doubtful; see the notes after them.", "values": {"filled_shells": {"Ag 4d": {"electrons_per_atom": 9.9, "centre_eV": -4.86, "lower_mark_eV": -6.2, "upper_mark_eV": -3.4}, "Au 5d": {"electrons_per_atom": 9.8, "centre_eV": -4.27, "lower_mark_eV": -6.2, "upper_mark_eV": -2.9}, "Sn 5s": {"electrons_per_atom": 1.7, "centre_eV": -7.5, "lower_mark_eV": -9.5, "upper_mark_eV": -1.6}, "Sn 5p": {"electrons_per_atom": 3.2, "centre_eV": -3.44, "lower_mark_eV": -6.5, "upper_mark_eV": -0.5}}, "states_at_the_fermi_level_per_eV_per_atom": 0.27, "mean_states_per_eV_per_atom_in_ranges_from_the_fermi_level": {"−1.5 to 0 eV": 0.27, "−0.3 to 0 eV": 0.28, "0 to 0.3 eV": 0.27, "0 to 1.5 eV": 0.26}, "shares_at_the_fermi_level_percent": {"Sn 5p": 20, "Ag 4d": 12, "Au 5d": 4, "Sn 5s": 3, "the rest": 61}, "states_at_the_fermi_level_per_eV_per_atom_of_its_element": {"Ag 4d": 0.045, "Au 5d": 0.065, "Sn 5s": 0.084, "Sn 5p": 0.6}}, "structure": {"cell": {"a": 14.898, "b": 4.17, "c": 6.572, "beta": 105.68}, "sites": [["Ag", "4i", 0.0921, 0, 0.4583], ["Ag", "4i", 0.1833, 0, 0.9105], ["Ag", "4i", 0.3602, 0, 0.8127], ["Ag", "4i", 0.4533, 0, 0.277], ["Au", "4i", 0.2739, 0, 0.3632], ["Sn", "2a", 0, 0, 0]], "relaxed_in": "r²SCAN", "starting_structure": "a calculated one from the Alexandria database"}, "ground_state": {"method": "r²SCAN", "program": "our DFT code", "energy_above_hull_meV_per_atom": 28, "magnetic_order": "none"}, "notes_on_the_results": {"notes": ["Within 1.5 eV of the Fermi level the density of states, per eV and atom and averaged over about 0.1 eV, is highest (0.30) at −1.00 eV. Within 1.5 eV of the Fermi level it is lowest (0.24) at +1.30 eV.", "The rest of the states lies in shells that aren't named, such as most elements' outer s, or in no orbital, as between the atoms. At the Fermi level it is so large that the named shells are a poor description. Most metals' empty p shells aren't projected on, so their neighbours' counts and shares take in part of that weight."]}, "run_times": {"this_property": ["Our DFT code, r²SCAN single point with density of states (11 atoms, 486 k-points, 2,816-point k-mesh for the density of states): 1.7 min on 16 vCPUs (AMD EPYC)."]}}